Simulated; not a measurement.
{"formula": "Cs2TlCoF6", "space_group": "Immm", "property": "electric field gradients and quadrupole couplings", "method": {"name": "r²SCAN+U (U = 2.3 eV on Co)", "program": "dft", "known_error": "In our tests on 74 crystals, none a known magnet or with a U, 83 quadrupole couplings lay typically 10% from the measured ones, but small ones can be far off, and in four salts with nearly degenerate d orbitals Fe's Mössbauer splittings were mostly 1.6 to 3 times too large."}, "notes": ["The gradients are for atoms at rest. Vzz is the tensor's principal value of largest size. A coupling is the size of eQVzz/h, for the isotope's tabulated quadrupole moment Q (Stone, IAEA, INDC(NDS)-0833, 2021). A site's number counts its element's sites in the structure's order.", "Spin–orbit coupling is left out, which can move the gradients at and beside Tl. In our tests it moved some heavy elements' by next to nothing, and Bi's in Bi₂Se₃ by over half.", "We haven't compared a gradient at Tl with measurement, so the known error doesn't cover it.", "The gradients are those of the magnetic state, whose order, uneven filling of the orbitals or slight distortion can give a site a gradient or an asymmetry that the structure's symmetry forbids. Where it makes a site's atoms differ, the largest is given. An NQR line leaves out the hyperfine field of that order, which would split it.", "The remaining notes are on the crystal's structure and ground state.", "In our tests on five chlorides and bromides, the gap in r²SCAN with a U was up to 1.5 eV too narrow. We have tested no fluoride, whose gap may be several eV too narrow.", "r²SCAN+U can choose the wrong magnetic order, or give one to a crystal that really has none.", "With a U, an order of the d orbitals can distort a crystal far more than it really does."], "caution": "Some of these results are doubtful; see the notes after them.", "structure": {"cell": {"a": 6.451, "b": 6.485, "c": 9.201}, "sites": [["Cs", "4i", 0, 0, 0.2504], ["Tl", "2b", 0, 0.5, 0.5], ["Co", "2d", 0.5, 0, 0.5], ["F", "4j", 0.5, 0, 0.2877], ["F", "8n", 0.2066, 0.2878, 0]], "relaxed_in": "r²SCAN+U (U = 2.3 eV on Co)", "starting_structure": "a calculated one from the Materials Project"}, "values": {"sites": {"Cs": {"Vzz_1e21_V_per_m2": 0.73, "asymmetry": 0.96, "isotope": "133Cs", "quadrupole_coupling_size_MHz": 0.061, "highest_NQR_line_MHz": 0.012}, "Tl": {"Vzz_1e21_V_per_m2": -1.87, "asymmetry": 0.5}, "Co": {"Vzz_1e21_V_per_m2": 23.1, "asymmetry": 0.09, "Vzz_axis": "along b", "isotope": "59Co", "quadrupole_coupling_size_MHz": 234, "highest_NQR_line_MHz": 50.2}, "F1": {"Vzz_1e21_V_per_m2": 8.02, "asymmetry": 0.27}, "F2": {"Vzz_1e21_V_per_m2": 8.33, "asymmetry": 0.14}}}, "ground_state": {"method": "r²SCAN+U", "program": "dft", "energy_above_hull_meV_per_atom": 21, "magnetic_order": "antiferromagnetic"}, "notes_on_the_results": {"notes": ["By Löwdin's projections, Co's d orbitals hold 6.71 electrons, and dxy + dx²−y² − (dxz + dyz)/2 − dz² is +0.78, with z along the axis of Vzz. These counts move charge from anions to cations, so they compare only between sites with like neighbours, and to about 0.03 electron. A positive imbalance makes Vzz more positive, but uneven p orbitals, which aren't counted, often outweigh it.", "Where the asymmetry is near 1, Vzz's sign and axis say little.", "The remaining notes are on the crystal's structure and ground state.", "The crystal's structure is within 0.1 Å of space group Fm-3m.", "The crystal's relaxation began in space group Fm-3m with 10 atoms in the primitive cell, and didn't keep that symmetry.", "The electrons with a U may settle in several states, and this is the lowest that a search found in this cell."]}, "run_times": {"this_property": ["r²SCAN+U single point with electric field gradients (20 atoms, 108 k-points, spin-polarised): 31 s on 16 vCPUs (Intel Xeon).", "r²SCAN+U single point (20 atoms, 108 k-points, spin-polarised): 46 s on 16 vCPUs (Intel Xeon).", "Together these used 21 vCPU-minutes."]}}